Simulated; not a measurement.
{"formula": "IrSi3As2", "space_group": "P1", "property": "Pockels effect", "method": {"name": "r²SCAN perturbation theory for χ⁽²⁾, the Raman tensors, the Born charges and the vibrations at Γ, in a clamped cell at 0 K and at low optical frequency", "program": "The DFT code, with our own scripts for combining those by Veithen, Gonze and Ghosez's formula", "known_error": "In our tests on three crystals whose gaps in r²SCAN are under 1.5 eV, CdSe's r was 0.9 times the measured one, GaAs's 1.4 times, and CuCl's had the wrong sign."}, "notes": ["r is in Voigt's notation, with x along a and y in the plane of a and b. Symmetry gives the entries that aren't listed, and all change sign in the inverted crystal.", "Each largest value is over all polarisations of the light and directions of the field. The field's sense, which isn't given, is the one that makes r positive, and its parts' signs follow that.", "A field E changes the refractive index n by −n³rE/2.", "The electrons' and the ions' parts are given for the six largest entries only.", "The values leave out spin–orbit coupling."], "structure": {"cell": {"a": 5.238, "b": 5.674, "c": 7.8, "alpha": 95.21, "beta": 93.18, "gamma": 109.23}, "sites": [["Ir", "1a", 0, 0, 0], ["Ir", "1a", 0.1196, 0.2443, 0.3828], ["Si", "1a", 0.1813, 0.7379, 0.8231], ["Si", "1a", 0.3413, 0.0176, 0.2135], ["Si", "1a", 0.4602, 0.2862, 0.6214], ["Si", "1a", 0.7108, 0.6155, 0.0764], ["Si", "1a", 0.7798, 0.2522, 0.1608], ["Si", "1a", 0.8189, 0.8866, 0.481], ["As", "1a", 0.3138, 0.3953, 0.891], ["As", "1a", 0.428, 0.6596, 0.2976], ["As", "1a", 0.6249, 0.975, 0.7415], ["As", "1a", 0.9145, 0.5299, 0.5617]], "relaxed_in": "r²SCAN", "starting_structure": "a calculated one from the Alexandria database"}, "values": {"largest_r_pm_per_V": 4.09, "largest_n3r_pm_per_V": 311, "largest_n3r_over_the_permittivity_along_the_field_pm_per_V": 14.5, "of_the_largest_r": {"light_polarised": "at θ = 21° from z and φ = 16° from x", "field": "at θ = 21° from z and φ = 5° from x", "electrons_part_pm_per_V": 3.59, "ions_part_pm_per_V": 0.5, "clamped_permittivity_along_the_field": 21.5, "vibrations_that_give_most": [{"frequency_cm-1": 151, "part_pm_per_V": 0.38, "kinetic_energy": "54% on As, 32% on Ir and 14% on Si"}, {"frequency_cm-1": 147, "part_pm_per_V": -0.34, "kinetic_energy": "69% on Ir and 22% on As"}, {"frequency_cm-1": 134, "part_pm_per_V": 0.23, "kinetic_energy": "53% on As, 31% on Ir and 16% on Si"}]}, "r_pm_per_V": {"r33": 3.24, "r31": 1.54, "r53": 1.41, "r21": 0.48, "r11": 0.38, "r23": 0.36, "r62": 0.34, "r13": 0.31, "r22": -0.31, "r52": 0.29, "r41": 0.29, "r43": 0.22, "r12": 0.2, "r61": 0.14, "r63": 0.13, "r32": -0.11, "r42": 0.01, "r51": 0.0}, "electrons_parts_pm_per_V": {"r33": 2.82, "r31": 1.33, "r53": 1.36, "r21": 0.2, "r11": 0.19, "r23": 0.13}, "ions_parts_pm_per_V": {"r33": 0.42, "r31": 0.21, "r53": 0.05, "r21": 0.29, "r11": 0.2, "r23": 0.23}, "refractive_indices_for_light_polarised": {"at θ = 73° from z and φ = −162° from x": 3.961, "at θ = 65° from z and φ = 100° from x": 4.185, "at θ = 30° from z and φ = −41° from x": 4.25}}, "ground_state": {"method": "r²SCAN", "program": "dft", "energy_above_hull_meV_per_atom": 75, "magnetic_order": "none"}, "notes_on_the_results": {"notes": ["The electrons' response keeps r²SCAN's own gap, which is about 0.8 eV on its k-mesh, though a mesh can miss the band edges. The cell is clamped, as above its acoustic resonances, so the part that a piezoelectric strain adds is left out.", "The product n³r is largest for about the same light and field as r.", "The ratio of n³r to the clamped permittivity along the field is largest for about the same light and field as r.", "The remaining notes are on the crystal's structure and ground state.", "At its size, the gap in r²SCAN is typically 20 to 40% too narrow, by our tests, and can be under half the real one."]}, "run_times": {"this_property": ["r²SCAN DFPT Raman tensors and χ⁽²⁾ with their ground state (12 atoms, 60 k-points, 770-point k-mesh for the density and further k-points of its own for the field's response): 43 min on 16 vCPUs (Intel Xeon).", "r²SCAN DFPT Γ-point phonons, permittivity and Born charges with their ground state (12 atoms, 120 k-points, 432-point k-mesh for the density and further k-points of its own for the field's response): 8.8 min on 16 vCPUs (Intel Xeon).", "Together these used 14 vCPU-hours."]}}